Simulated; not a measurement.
{"material": "amorphous Al₀.₅Si₀.₅O₀.₃₉N₀.₉₁ on Si", "family": "amorphous insulators on silicon, germanium and other cubic channels", "design": {"channel": "Si", "host": "Si", "guest": "Al", "share": 0.5, "nitrogen": 0.7}, "what": "one periodic stack of amorphous Al₀.₅Si₀.₅O₀.₃₉N₀.₉₁ and Si(001), with two interfaces", "formula": "Al34N70O30Si122", "method": "A stack is periodic, with two abrupt interfaces on Si(001), and has no native oxide, interlayer, hydrogen or fixed charge. The insulator has just enough extra anions to take the electrons of the faces' cut bonds. The insulator was melted and quenched between the faces by the learned potential PET-MAD, with every mass set to 25 u, under restraints that keep the channel whole, its back bonds free of anions, the anions apart and the film unpolarised. Then r²SCAN relaxed it for up to about eight steps at one k-point, with the channel's inner planes held, and lined up the two sides by the potentials at their atoms. The insulator's edges are medians over 6 cells of the glass alone, which PET-MAD quenched and r²SCAN relaxed. They are from PBE0 with 1/ε∞ of exact exchange, in one snapshot of PET-MAD's zero-point and 300 K vibrations. The channel's edges are HSE06's at r²SCAN's lattice, with the valence edge raised as spin–orbit coupling raises r²SCAN's. The code is our DFT code, but for the channel's lattice and spin–orbit shift and the glass's ε∞, which are VASP's.", "check_against_measurements": {"summary": "This method failed its check, against internal photoemission from one group on 12 channels and photoemission from seven groups on silicon. Between channels, a change in the insulator's conduction edge over the channel's valence edge was 0.68 eV off (root mean square), where 0.5 was allowed and predicting no change gives 0.70. A change of insulator was 0.69 eV off for electrons, against 0.64, and 0.87 for holes, against 0.92. Without silica, both were about twice as far off as predicting no change. Against internal photoemission, the conduction edges of insulators other than silica lay 0.5 eV too low on silicon, on average, and 0.5 eV too high on germanium. Barriers for holes were 0.7 eV too high on average, and Al₂O₃'s and HfO₂'s on silicon 0.9 to 2.3 eV too high. Nine of the alloy channels weren't compared, SiGe among them. The channel's gap, which the barrier for electrons subtracts, is unchecked, as are the density, the permittivity and the bonds.", "properties": {}}, "caveats": ["The potential feels no long-range field, and it sets where the ions near the interface end up, and so the interface's dipole. Melting eight pairs again in r²SCAN moved their mean barriers by up to 0.7 eV, and the standard errors leave that out.", "A stack has a gap if r²SCAN gives it over 0.3 eV at its one k-point. The others are averaged in, and the mean is unsound if they are the majority.", "By our own rule, a cell is partly crystallised if its cations' strongest Bragg peak is over half a perfect crystal's. Glassy ones have 0.15 to 0.4 of it, and some lie between.", "The hybrid's gaps of these glasses can miss those of real films by about 2 eV either way. Silica's is 9.9 eV against a measured 8.9 (Afanas'ev and Stesmans, 2000)."], "against_photoemission": "This very pair wasn't compared. In the check's AlN on Si, the insulator's conduction edge over the channel's valence edge is 1.70 eV below one group's measured value, and the barrier for holes is 0.53 eV below what follows from that group's gap of the insulator. Nitrogen moves the valence edge, and this design may miss by another amount.", "this_stack": {"electron_barrier_ev": 0.768, "hole_barrier_ev": 3.023, "r2scan_gap_at_one_k_point_ev": 1.156}, "mean_of_all_stacks": {"electron_barrier_ev": 1.437, "hole_barrier_ev": 2.355, "percent_with_a_gap": 50.0}, "partly_crystallised": false, "strongest_bragg_peak_of_the_cations": 0.225, "mean_atom_of_the_channel_faces": {"bonds_to_insulator_anions": 2.0, "bonds_to_insulator_cations": 0.375, "bonds_along_the_face": 0.0, "share_with_under_four_bonds": 0.0}, "largest_force_left_ev_angstrom": 0.165, "quench_ps": 14.1, "structure_from_learned_potential": {"lattice_angstrom": [[10.88, 0.0, 0.0], [0.0, 10.88, 0.0], [0.0, 0.0, 32.93]], "sites_fractional": [["Si", 0.0175, 0.0188, 0.4145], ["Si", 0.2103, 0.246, 0.4233], ["Si", 0.017, 0.5304, 0.4113], ["Si", 0.237, 0.7309, 0.4191], ["Si", 0.5374, 0.0175, 0.4199], ["Si", 0.7495, 0.2205, 0.4082], ["Si", 0.5158, 0.5209, 0.4085], ["Si", 0.7087, 0.7189, 0.415], ["Si", 0.1217, 0.3782, 0.3736], ["Si", 0.3738, 0.1311, 0.3829], ["Si", 0.1297, 0.8725, 0.3762], ["Si", 0.3707, 0.6297, 0.3709], ["Si", 0.6319, 0.3731, 0.3723], ["Si", 0.8813, 0.1128, 0.3665], ["Si", 0.6161, 0.8689, 0.3727], ["Si", 0.8677, 0.631, 0.3719], ["Si", 0.0013, 0.2523, 0.3301], ["Si", 0.2547, 0.0037, 0.3351], ["Si", 0.9994, 0.7548, 0.332], ["Si", 0.2494, 0.4984, 0.3311], ["Si", 0.4966, 0.2485, 0.3339], ["Si", 0.7452, 0.9909, 0.3299], ["Si", 0.4942, 0.7516, 0.3296], ["Si", 0.7526, 0.499, 0.3303], ["Si", 0.125, 0.125, 0.2891], ["Si", 0.375, 0.375, 0.2891], ["Si", 0.125, 0.625, 0.2891], ["Si", 0.375, 0.875, 0.2891], ["Si", 0.625, 0.125, 0.2891], ["Si", 0.875, 0.375, 0.2891], ["Si", 0.625, 0.625, 0.2891], ["Si", 0.875, 0.875, 0.2891], ["Si", 0.0, 0.0, 0.2478], ["Si", 0.25, 0.25, 0.2478], ["Si", 0.0, 0.5, 0.2478], ["Si", 0.25, 0.75, 0.2478], ["Si", 0.5, 0.0, 0.2478], ["Si", 0.75, 0.25, 0.2478], ["Si", 0.5, 0.5, 0.2478], ["Si", 0.75, 0.75, 0.2478], ["Si", 0.125, 0.375, 0.2065], ["Si", 0.375, 0.125, 0.2065], ["Si", 0.125, 0.875, 0.2065], ["Si", 0.375, 0.625, 0.2065], ["Si", 0.625, 0.375, 0.2065], ["Si", 0.875, 0.125, 0.2065], ["Si", 0.625, 0.875, 0.2065], ["Si", 0.875, 0.625, 0.2065], ["Si", 0.0, 0.25, 0.1652], ["Si", 0.25, 0.0, 0.1652], ["Si", 0.0, 0.75, 0.1652], ["Si", 0.25, 0.5, 0.1652], ["Si", 0.5, 0.25, 0.1652], ["Si", 0.75, 0.0, 0.1652], ["Si", 0.5, 0.75, 0.1652], ["Si", 0.75, 0.5, 0.1652], ["Si", 0.125, 0.125, 0.1239], ["Si", 0.375, 0.375, 0.1239], ["Si", 0.125, 0.625, 0.1239], ["Si", 0.375, 0.875, 0.1239], ["Si", 0.625, 0.125, 0.1239], ["Si", 0.875, 0.375, 0.1239], ["Si", 0.625, 0.625, 0.1239], ["Si", 0.875, 0.875, 0.1239], ["Si", 0.007, 0.9996, 0.0827], ["Si", 0.2553, 0.2451, 0.0799], ["Si", 0.996, 0.508, 0.0834], ["Si", 0.2526, 0.7475, 0.0832], ["Si", 0.4978, 0.002, 0.0806], ["Si", 0.7532, 0.251, 0.082], ["Si", 0.508, 0.4941, 0.082], ["Si", 0.7459, 0.7534, 0.0826], ["Si", 0.1255, 0.3836, 0.0456], ["Si", 0.3779, 0.1164, 0.0327], ["Si", 0.127, 0.8681, 0.0416], ["Si", 0.391, 0.6314, 0.0438], ["Si", 0.6268, 0.367, 0.0376], ["Si", 0.896, 0.1394, 0.043], ["Si", 0.6364, 0.8871, 0.0399], ["Si", 0.866, 0.6292, 0.0408], ["Si", 0.9923, 0.2916, 0.9988], ["Si", 0.2563, 0.967, 0.9933], ["Si", 0.9637, 0.7818, 0.0014], ["Si", 0.2654, 0.4982, 0.0087], ["Si", 0.5536, 0.2, 0.993], ["Si", 0.7784, 0.0151, 0.0024], ["Si", 0.4871, 0.7807, 0.0012], ["Si", 0.7686, 0.4849, 0.9988], ["Al", 0.6689, 0.0114, 0.5102], ["Al", 0.8162, 0.6664, 0.7604], ["Si", 0.0107, 0.3982, 0.661], ["N", 0.1243, 0.8982, 0.6566], ["N", 0.5205, 0.9651, 0.8958], ["Si", 0.4176, 0.3826, 0.9445], ["Al", 0.1662, 0.8165, 0.7066], ["Si", 0.2593, 0.9614, 0.6406], ["O", 0.3415, 0.0129, 0.5257], ["N", 0.6404, 0.3842, 0.7414], ["O", 0.3541, 0.3871, 0.9895], ["N", 0.5765, 0.8583, 0.6816], ["N", 0.8911, 0.3003, 0.6508], ["Al", 0.6552, 0.736, 0.7074], ["Al", 0.2838, 0.5433, 0.8089], ["O", 0.9936, 0.7404, 0.6939], ["Al", 0.3413, 0.7472, 0.5733], ["Al", 0.2831, 0.4655, 0.6428], ["Si", 0.6789, 0.4169, 0.7922], ["Al", 0.3893, 0.8783, 0.4937], ["Al", 0.6726, 0.8485, 0.7997], ["N", 0.2548, 0.3771, 0.8203], ["O", 0.0384, 0.1569, 0.6004], ["Si", 0.9135, 0.6378, 0.6067], ["N", 0.2881, 0.1175, 0.6176], ["O", 0.8097, 0.1018, 0.5139], ["Al", 0.7434, 0.9678, 0.7114], ["N", 0.8794, 0.9884, 0.676], ["N", 0.8134, 0.3135, 0.8988], ["N", 0.0253, 0.7573, 0.9517], ["Si", 0.655, 0.4952, 0.707], ["N", 0.4152, 0.4525, 0.5235], ["N", 0.8034, 0.5341, 0.5891], ["Si", 0.4319, 0.8844, 0.7045], ["Al", 0.4544, 0.8571, 0.9281], ["N", 0.2122, 0.7525, 0.5399], ["Si", 0.1719, 0.2369, 0.6055], ["N", 0.9779, 0.7336, 0.5001], ["N", 0.3873, 0.2041, 0.8601], ["Si", 0.0746, 0.7592, 0.7934], ["O", 0.3214, 0.5185, 0.691], ["N", 0.7971, 0.0766, 0.5949], ["O", 0.901, 0.6092, 0.8596], ["N", 0.5518, 0.7337, 0.8086], ["Si", 0.6423, 0.9836, 0.8629], ["Si", 0.018, 0.9173, 0.946], ["Al", 0.5342, 0.8881, 0.6286], ["N", 0.1549, 0.9981, 0.9532], ["N", 0.564, 0.0932, 0.547], ["Al", 0.5587, 0.2365, 0.7272], ["N", 0.6854, 0.119, 0.9755], ["Si", 0.9223, 0.5376, 0.8151], ["N", 0.6455, 0.085, 0.7318], ["N", 0.8812, 0.7898, 0.6202], ["O", 0.4662, 0.7867, 0.5337], ["Si", 0.5481, 0.0578, 0.7714], ["N", 0.7751, 0.5388, 0.7946], ["Al", 0.4966, 0.1393, 0.8937], ["Al", 0.8721, 0.4478, 0.9275], ["Si", 0.2803, 0.3092, 0.8678], ["N", 0.6506, 0.2877, 0.6048], ["Al", 0.894, 0.131, 0.6408], ["N", 0.9687, 0.654, 0.7804], ["N", 0.9475, 0.996, 0.4616], ["O", 0.3134, 0.8031, 0.4553], ["Si", 0.3456, 0.4284, 0.568], ["N", 0.2853, 0.4016, 0.9119], ["Si", 0.1333, 0.3393, 0.5156], ["O", 0.62, 0.8021, 0.5939], ["N", 0.0788, 0.2594, 0.9562], ["Al", 0.8779, 0.3717, 0.4828], ["N", 0.4756, 0.5213, 0.9323], ["Al", 0.0959, 0.2789, 0.8214], ["O", 0.9801, 0.0043, 0.9057], ["Al", 0.7742, 0.3909, 0.6236], ["N", 0.3561, 0.6408, 0.7685], ["Si", 0.1611, 0.6081, 0.5556], ["Si", 0.9649, 0.8642, 0.659], ["N", 0.3142, 0.8644, 0.8229], ["N", 0.5343, 0.0604, 0.622], ["O", 0.2021, 0.5878, 0.975], ["O", 0.0046, 0.4647, 0.7088], ["O", 0.7679, 0.8101, 0.4474], ["Si", 0.5438, 0.6055, 0.838], ["Al", 0.3323, 0.2082, 0.8035], ["N", 0.1764, 0.137, 0.8016], ["N", 0.3799, 0.8756, 0.9771], ["O", 0.4544, 0.2424, 0.4771], ["O", 0.3944, 0.5869, 0.8507], ["Si", 0.1199, 0.3674, 0.9207], ["Al", 0.9351, 0.118, 0.5564], ["N", 0.3654, 0.8805, 0.6076], ["N", 0.2206, 0.3147, 0.561], ["N", 0.5137, 0.2532, 0.9421], ["Al", 0.3415, 0.5683, 0.9014], ["N", 0.7719, 0.8739, 0.8542], ["N", 0.6325, 0.6391, 0.8802], ["Si", 0.6445, 0.1366, 0.5911], ["N", 0.6068, 0.9949, 0.8128], ["Si", 0.3765, 0.3683, 0.4803], ["Si", 0.736, 0.524, 0.5444], ["Al", 0.0964, 0.13, 0.9206], ["Si", 0.7875, 0.2253, 0.8557], ["N", 0.1343, 0.8554, 0.7581], ["N", 0.8927, 0.9181, 0.9805], ["N", 0.8759, 0.3827, 0.9818], ["N", 0.1517, 0.351, 0.6429], ["N", 0.333, 0.7648, 0.6972], ["N", 0.3582, 0.0056, 0.6815], ["N", 0.0408, 0.5023, 0.9219], ["Al", 0.7791, 0.7075, 0.867], ["N", 0.4124, 0.3949, 0.6136], ["Al", 0.8711, 0.8494, 0.4833], ["N", 0.1282, 0.257, 0.8804], ["Al", 0.2055, 0.7801, 0.8562], ["Al", 0.8234, 0.9046, 0.5805], ["N", 0.6084, 0.6187, 0.438], ["N", 0.0604, 0.8692, 0.8349], ["Si", 0.619, 0.7688, 0.5452], ["N", 0.9657, 0.5473, 0.6442], ["Si", 0.3788, 0.6274, 0.718], ["N", 0.9947, 0.2449, 0.5137], ["Al", 0.9294, 0.9681, 0.8535], ["O", 0.8932, 0.1252, 0.8411], ["O", 0.6495, 0.1178, 0.4251], ["O", 0.5516, 0.7385, 0.9527], ["Si", 0.4238, 0.1249, 0.6546], ["Al", 0.7086, 0.2152, 0.9292], ["N", 0.4564, 0.1802, 0.7686], ["N", 0.6737, 0.1323, 0.8797], ["O", 0.5592, 0.4696, 0.8172], ["Si", 0.5375, 0.3412, 0.6367], ["N", 0.5242, 0.979, 0.4726], ["N", 0.7409, 0.8197, 0.7485], ["O", 0.9904, 0.4059, 0.8173], ["O", 0.7327, 0.2967, 0.8158], ["Al", 0.4581, 0.1108, 0.5027], ["O", 0.7593, 0.4103, 0.5163], ["N", 0.7787, 0.604, 0.7059], ["Si", 0.6077, 0.6012, 0.9298], ["Si", 0.042, 0.6025, 0.4813], ["O", 0.974, 0.9469, 0.5557], ["N", 0.7381, 0.5486, 0.951], ["N", 0.2768, 0.5688, 0.5894], ["O", 0.545, 0.6095, 0.7111], ["O", 0.6417, 0.4449, 0.6593], ["O", 0.0327, 0.6672, 0.5771], ["O", 0.1098, 0.1344, 0.4287], ["N", 0.9491, 0.4974, 0.4577], ["N", 0.631, 0.6207, 0.5291], ["N", 0.2325, 0.6955, 0.9042], ["Al", 0.5267, 0.5552, 0.4871], ["Al", 0.0569, 0.8117, 0.5409], ["Si", 0.1186, 0.6376, 0.9361], ["N", 0.4337, 0.472, 0.4486], ["Si", 0.4084, 0.7851, 0.7916], ["Si", 0.9113, 0.1408, 0.4776], ["O", 0.455, 0.8993, 0.7549], ["N", 0.4841, 0.2523, 0.676], ["O", 0.1653, 0.6562, 0.8209], ["N", 0.2253, 0.3159, 0.4726], ["Al", 0.4067, 0.0329, 0.5769], ["N", 0.7374, 0.8668, 0.53], ["Al", 0.1829, 0.9686, 0.7999], ["N", 0.8429, 0.2487, 0.4487], ["N", 0.127, 0.6279, 0.4366], ["N", 0.1093, 0.5054, 0.5199], ["Si", 0.9389, 0.5934, 0.6925]]}, "structure_after_r2scan": {"lattice_angstrom": [[10.88, 0.0, 0.0], [0.0, 10.88, 0.0], [0.0, 0.0, 32.93]], "sites_fractional": [["Si", 0.0234, 0.0232, 0.4079], ["Si", 0.2135, 0.245, 0.4206], ["Si", 0.0152, 0.5215, 0.4088], ["Si", 0.234, 0.7244, 0.417], ["Si", 0.5333, 0.0128, 0.4186], ["Si", 0.7453, 0.2152, 0.4072], ["Si", 0.5141, 0.5178, 0.4085], ["Si", 0.7023, 0.7239, 0.4185], ["Si", 0.1231, 0.3755, 0.3716], ["Si", 0.375, 0.1305, 0.3822], ["Si", 0.1302, 0.8678, 0.3741], ["Si", 0.371, 0.626, 0.3706], ["Si", 0.6327, 0.3731, 0.373], ["Si", 0.8792, 0.1152, 0.3644], ["Si", 0.6153, 0.8665, 0.3728], ["Si", 0.8652, 0.6332, 0.3744], ["Si", 0.0013, 0.2521, 0.3286], ["Si", 0.2549, 0.0032, 0.3341], ["Si", 0.9966, 0.752, 0.3316], ["Si", 0.2493, 0.4984, 0.33], ["Si", 0.4982, 0.2486, 0.3335], ["Si", 0.7441, 0.9892, 0.3294], ["Si", 0.4939, 0.7493, 0.3292], ["Si", 0.7523, 0.5004, 0.3309], ["Si", 0.125, 0.125, 0.2891], ["Si", 0.375, 0.375, 0.2891], ["Si", 0.125, 0.625, 0.2891], ["Si", 0.375, 0.875, 0.2891], ["Si", 0.625, 0.125, 0.2891], ["Si", 0.875, 0.375, 0.2891], ["Si", 0.625, 0.625, 0.2891], ["Si", 0.875, 0.875, 0.2891], ["Si", 0.0, 0.0, 0.2478], ["Si", 0.25, 0.25, 0.2478], ["Si", 0.0, 0.5, 0.2478], ["Si", 0.25, 0.75, 0.2478], ["Si", 0.5, 0.0, 0.2478], ["Si", 0.75, 0.25, 0.2478], ["Si", 0.5, 0.5, 0.2478], ["Si", 0.75, 0.75, 0.2478], ["Si", 0.125, 0.375, 0.2065], ["Si", 0.375, 0.125, 0.2065], ["Si", 0.125, 0.875, 0.2065], ["Si", 0.375, 0.625, 0.2065], ["Si", 0.625, 0.375, 0.2065], ["Si", 0.875, 0.125, 0.2065], ["Si", 0.625, 0.875, 0.2065], ["Si", 0.875, 0.625, 0.2065], ["Si", 0.0, 0.25, 0.1652], ["Si", 0.25, 0.0, 0.1652], ["Si", 0.0, 0.75, 0.1652], ["Si", 0.25, 0.5, 0.1652], ["Si", 0.5, 0.25, 0.1652], ["Si", 0.75, 0.0, 0.1652], ["Si", 0.5, 0.75, 0.1652], ["Si", 0.75, 0.5, 0.1652], ["Si", 0.125, 0.125, 0.1239], ["Si", 0.375, 0.375, 0.1239], ["Si", 0.125, 0.625, 0.1239], ["Si", 0.375, 0.875, 0.1239], ["Si", 0.625, 0.125, 0.1239], ["Si", 0.875, 0.375, 0.1239], ["Si", 0.625, 0.625, 0.1239], ["Si", 0.875, 0.875, 0.1239], ["Si", 0.006, 0.999, 0.0827], ["Si", 0.2551, 0.2447, 0.0801], ["Si", 0.9963, 0.5065, 0.0835], ["Si", 0.2514, 0.7475, 0.0831], ["Si", 0.4973, 0.0004, 0.0805], ["Si", 0.7525, 0.2508, 0.0818], ["Si", 0.5067, 0.4927, 0.0819], ["Si", 0.7462, 0.7521, 0.0828], ["Si", 0.1214, 0.3787, 0.0453], ["Si", 0.3729, 0.1125, 0.0325], ["Si", 0.1218, 0.8643, 0.0412], ["Si", 0.3854, 0.6261, 0.0435], ["Si", 0.6213, 0.3624, 0.0369], ["Si", 0.8918, 0.135, 0.0425], ["Si", 0.6332, 0.8819, 0.0397], ["Si", 0.8626, 0.624, 0.0409], ["Si", 0.9871, 0.2859, 0.9991], ["Si", 0.2518, 0.9612, 0.9933], ["Si", 0.9586, 0.7757, 0.0013], ["Si", 0.2594, 0.4936, 0.0083], ["Si", 0.5478, 0.1944, 0.9928], ["Si", 0.7734, 0.0104, 0.0024], ["Si", 0.4825, 0.7743, 0.0021], ["Si", 0.7634, 0.4797, 0.999], ["Al", 0.6627, 0.9778, 0.5109], ["Al", 0.8075, 0.6553, 0.7591], ["Si", 0.0041, 0.3867, 0.6603], ["N", 0.115, 0.8889, 0.6568], ["N", 0.5137, 0.9587, 0.8944], ["Si", 0.412, 0.3766, 0.944], ["Al", 0.1586, 0.8061, 0.7062], ["Si", 0.2483, 0.9523, 0.6393], ["O", 0.3403, 0.0024, 0.524], ["N", 0.6287, 0.3725, 0.7412], ["O", 0.3472, 0.382, 0.9885], ["N", 0.5652, 0.8448, 0.6803], ["N", 0.8846, 0.2896, 0.65], ["Al", 0.6471, 0.7241, 0.7057], ["Al", 0.2758, 0.5333, 0.8087], ["O", 0.9875, 0.7286, 0.6939], ["Al", 0.3397, 0.7314, 0.5741], ["Al", 0.2752, 0.4515, 0.6422], ["Si", 0.6702, 0.4058, 0.7918], ["Al", 0.3862, 0.8696, 0.4913], ["Al", 0.6657, 0.8369, 0.7991], ["N", 0.2472, 0.3668, 0.8195], ["O", 0.0331, 0.1425, 0.5998], ["Si", 0.9024, 0.6245, 0.6069], ["N", 0.2809, 0.1076, 0.6174], ["O", 0.8093, 0.0656, 0.5114], ["Al", 0.7369, 0.9575, 0.7114], ["N", 0.8713, 0.9777, 0.6753], ["N", 0.8053, 0.3055, 0.898], ["N", 0.0184, 0.7501, 0.9511], ["Si", 0.6461, 0.4826, 0.7066], ["N", 0.4038, 0.4452, 0.5233], ["N", 0.7912, 0.5207, 0.5908], ["Si", 0.4238, 0.8719, 0.704], ["Al", 0.457, 0.8553, 0.9298], ["N", 0.203, 0.7363, 0.5429], ["Si", 0.1655, 0.2244, 0.605], ["N", 0.9842, 0.7246, 0.4947], ["N", 0.3801, 0.1963, 0.8592], ["Si", 0.065, 0.7491, 0.7922], ["O", 0.3144, 0.5065, 0.6901], ["N", 0.7945, 0.0674, 0.594], ["O", 0.893, 0.6037, 0.857], ["N", 0.5438, 0.723, 0.8076], ["Si", 0.6353, 0.9765, 0.8618], ["Si", 0.0132, 0.9106, 0.946], ["Al", 0.5102, 0.8649, 0.6278], ["N", 0.1509, 0.9912, 0.9524], ["N", 0.5625, 0.0821, 0.5456], ["Al", 0.5487, 0.2235, 0.7268], ["N", 0.6786, 0.1125, 0.9747], ["Si", 0.9143, 0.528, 0.8135], ["N", 0.6337, 0.0716, 0.7307], ["N", 0.8716, 0.7764, 0.6216], ["O", 0.4513, 0.7669, 0.5296], ["Si", 0.5375, 0.0448, 0.7706], ["N", 0.7691, 0.5251, 0.7919], ["Al", 0.4896, 0.1326, 0.8931], ["Al", 0.8646, 0.4367, 0.9282], ["Si", 0.2735, 0.3015, 0.8674], ["N", 0.6428, 0.2721, 0.6046], ["Al", 0.8894, 0.1206, 0.64], ["N", 0.9616, 0.6423, 0.7778], ["N", 0.957, 0.9912, 0.4547], ["O", 0.303, 0.796, 0.4546], ["Si", 0.3355, 0.4149, 0.5675], ["N", 0.2784, 0.3942, 0.9113], ["Si", 0.1296, 0.3247, 0.5142], ["O", 0.5378, 0.7309, 0.5975], ["N", 0.0702, 0.2518, 0.9556], ["Al", 0.8786, 0.3587, 0.4815], ["N", 0.4695, 0.5148, 0.9313], ["Al", 0.0879, 0.2687, 0.8213], ["O", 0.9758, 0.9957, 0.9048], ["Al", 0.7647, 0.3761, 0.6236], ["N", 0.3483, 0.6295, 0.7679], ["Si", 0.1506, 0.5939, 0.5565], ["Si", 0.9572, 0.8524, 0.6595], ["N", 0.3045, 0.854, 0.8215], ["N", 0.5268, 0.0407, 0.6199], ["O", 0.1958, 0.5781, 0.9731], ["O", 0.9984, 0.4521, 0.7082], ["O", 0.7545, 0.8135, 0.4553], ["Si", 0.5367, 0.597, 0.8382], ["Al", 0.323, 0.1973, 0.8033], ["N", 0.167, 0.1272, 0.8008], ["N", 0.3761, 0.8692, 0.9772], ["O", 0.4519, 0.2345, 0.478], ["O", 0.3866, 0.5795, 0.8503], ["Si", 0.1122, 0.3596, 0.9204], ["Al", 0.9308, 0.1008, 0.5553], ["N", 0.3457, 0.8736, 0.6056], ["N", 0.213, 0.2998, 0.5601], ["N", 0.5076, 0.2465, 0.9411], ["Al", 0.3333, 0.5624, 0.9014], ["N", 0.7644, 0.8666, 0.8533], ["N", 0.6259, 0.633, 0.8799], ["Si", 0.6393, 0.121, 0.5898], ["N", 0.5986, 0.9831, 0.8117], ["Si", 0.3735, 0.3601, 0.48], ["Si", 0.7286, 0.5073, 0.5452], ["Al", 0.0904, 0.1225, 0.9206], ["Si", 0.7807, 0.2171, 0.8553], ["N", 0.1237, 0.8468, 0.7571], ["N", 0.8873, 0.9123, 0.98], ["N", 0.87, 0.3764, 0.9823], ["N", 0.1439, 0.3371, 0.6423], ["N", 0.3243, 0.7529, 0.697], ["N", 0.3504, 0.9914, 0.6802], ["N", 0.0312, 0.4933, 0.9209], ["Al", 0.7741, 0.7014, 0.8683], ["N", 0.4044, 0.3792, 0.6128], ["Al", 0.9054, 0.837, 0.4661], ["N", 0.1217, 0.2489, 0.8799], ["Al", 0.1963, 0.7699, 0.8552], ["Al", 0.8196, 0.8931, 0.582], ["N", 0.6006, 0.6196, 0.4386], ["N", 0.0512, 0.8592, 0.8333], ["Si", 0.5917, 0.7393, 0.5506], ["N", 0.9636, 0.538, 0.644], ["Si", 0.3699, 0.6153, 0.7175], ["N", 0.9904, 0.2249, 0.5126], ["Al", 0.9224, 0.9604, 0.8531], ["O", 0.8863, 0.1172, 0.8401], ["O", 0.6448, 0.1129, 0.4228], ["O", 0.5488, 0.7323, 0.9531], ["Si", 0.418, 0.109, 0.6533], ["Al", 0.6991, 0.2088, 0.9285], ["N", 0.4447, 0.1663, 0.7675], ["N", 0.6661, 0.125, 0.8784], ["O", 0.5532, 0.4604, 0.8177], ["Si", 0.5294, 0.3265, 0.6359], ["N", 0.5217, 0.9671, 0.4709], ["N", 0.7322, 0.808, 0.747], ["O", 0.9825, 0.3961, 0.8165], ["O", 0.725, 0.2856, 0.8147], ["Al", 0.4608, 0.1, 0.5017], ["O", 0.768, 0.3982, 0.5174], ["N", 0.7706, 0.5907, 0.7048], ["Si", 0.6018, 0.5944, 0.9298], ["Si", 0.0459, 0.587, 0.4788], ["O", 0.9675, 0.9295, 0.5559], ["N", 0.7327, 0.5409, 0.9504], ["N", 0.2634, 0.5503, 0.5906], ["O", 0.5367, 0.5975, 0.7103], ["O", 0.6317, 0.4305, 0.6591], ["O", 0.012, 0.6506, 0.5733], ["O", 0.1154, 0.1326, 0.4242], ["N", 0.9517, 0.4822, 0.4557], ["N", 0.6226, 0.6005, 0.529], ["N", 0.2191, 0.6841, 0.9024], ["Al", 0.5171, 0.5511, 0.4866], ["Al", 0.0493, 0.7966, 0.5393], ["Si", 0.1088, 0.6285, 0.9352], ["N", 0.4321, 0.4622, 0.4478], ["Si", 0.4003, 0.7737, 0.7914], ["Si", 0.9045, 0.1241, 0.4762], ["O", 0.4471, 0.8883, 0.7542], ["N", 0.4788, 0.2355, 0.6747], ["O", 0.1565, 0.6466, 0.8192], ["N", 0.2225, 0.3073, 0.4711], ["Al", 0.3995, 0.0216, 0.5752], ["N", 0.6982, 0.8493, 0.5463], ["Al", 0.1731, 0.9587, 0.7991], ["N", 0.8361, 0.2349, 0.449], ["N", 0.1274, 0.616, 0.4339], ["N", 0.1053, 0.4918, 0.5191], ["Si", 0.9327, 0.5811, 0.6924]]}, "definitions": "The barrier for holes is the channel's valence edge less the insulator's, and that for electrons is the insulator's conduction edge less the channel's. By our own rule, the glass's valence edge passes over one filled level for every 20 anions, which in oxides usually puts it 0.2 to 0.7 eV under the highest, and with nitrogen can put it further. Its conduction edge passes over up to as many empty levels that are spread over fewer than ten atoms.", "run_times": ["r²SCAN and HSE06 on the channel's crystal in our DFT code (8 atoms): 26 s on 16 vCPUs (Intel Xeon).", "melt, quench and vibrations of the glass with PET-MAD, 6 runs (133 atoms): 2,702 to 4,675 s each on 4 vCPUs (AMD EPYC).", "r²SCAN relaxation of the glass in our DFT code, 6 runs (133 atoms): 99 to 335 s each on 16 vCPUs (AMD EPYC, Intel Xeon).", "levels of the glass in our DFT code, once with HSE06 and twice with dielectric-dependent PBE0, 6 runs (133 atoms): 157 to 650 s each on 16 vCPUs (AMD EPYC, Intel Xeon).", "melt and quench of the insulator on the channel with PET-MAD, 10 runs (256 atoms): 1,063 to 1,541 s each on 16 vCPUs (AMD EPYC, Intel Xeon).", "r²SCAN relaxation of the stack in our DFT code, 10 runs (256 atoms): 133 to 268 s each on 16 vCPUs (Intel Xeon)."]}